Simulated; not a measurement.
{"formula": "Ca2NiTeO6", "space_group": "P2_1/c", "property": "orbital make-up of the electronic states", "method": {"name": "r²SCAN+U (U = 2.4 eV on Ni), with Löwdin's projections of the states", "program": "our DFT code", "known_error": "In our tests on eleven compounds of Cr to Ni, VASP's U, which acts on other orbitals than our DFT code's, gave the d states 1 to 9 points more of the valence edge, in one made the lowest empty state another band's, and moved the d states' centre up by up to 0.4 eV and the anion's p down by up to 0.6 in the five where those were compared, while another choice of orbitals often changes a share by 10 to 60% of itself."}, "notes": ["Our DFT code projects the states on free atoms' orbitals, made orthogonal by Löwdin's method, and our own script averages over energy, so counts and shares are approximate.", "A shell's centre is the mean energy of the middle 80% of its filled states, over all its element's atoms, and its marks are the means around their 10% and 90% points. Its count includes its share of the bonds, so a formally empty shell has one too.", "What a shell has below the lowest energy that is counted, as in the 2s bands of N, O and F, is left out, so its count can be short.", "Energies are from the valence-band top, and states are counted down to −12 eV, or −17 for Te 5s. A shell may have gaps between its marks, so its centre is a mean and needn't be a level. Weight in a distant band can pull a mark far out, and the centre too.", "The U lowers the filled states of the shell that it acts on and raises the empty ones, so these figures depend on its size.", "The shares of the highest filled and the lowest empty state are means over any states that are degenerate with them. Those within 0.3 eV can differ, since a flatter band nearby can outweigh that state.", "The rest of the states lies in shells that aren't named, such as most elements' outer s, or in no orbital, as between the atoms. At the lowest empty state it is so large that the named shells are a poor description. Most metals' empty p shells aren't projected on, so their neighbours' counts and shares take in part of that weight.", "The empty d shell of Ca is projected on for the shares, and not for the counts.", "The d shell of Ca is wide enough to take in part of the neighbours' states, so its weight in the filled states can be too high.", "These states are calculated without spin–orbit coupling, which would split Te 5p.", "The remaining notes are on the crystal's structure and ground state.", "In our tests on oxides of divalent Mn or Ni, the gap in r²SCAN with a U was mostly too narrow, by up to 1.8 eV.", "r²SCAN+U can choose the wrong magnetic order, or give one to a crystal that really has none."], "values": {"filled_shells": {"Ni 3d": {"electrons_per_atom": 8.2, "centre_eV": -2.52, "lower_mark_eV": -4.8, "upper_mark_eV": -0.6}, "Te 5s": {"electrons_per_atom": 0.7, "centre_eV": -9.32, "lower_mark_eV": -9.6, "upper_mark_eV": -7.8}, "Te 5p": {"electrons_per_atom": 1.2, "centre_eV": -5.4, "lower_mark_eV": -6.1, "upper_mark_eV": -3.1}, "O 2p": {"electrons_per_atom": 5.2, "centre_eV": -2.24, "lower_mark_eV": -5.4, "upper_mark_eV": -0.5}}, "shares_within_0.3_eV_of_the_valence_band_top_percent": {"O 2p": 75, "Ni 3d": 21, "Ca 3d": 2, "the rest": 2}, "shares_within_0.3_eV_of_the_conduction_band_bottom_percent": {"Ni 3d": 42, "O 2p": 23, "Te 5s": 18, "Ca 3d": 1, "the rest": 16}, "shares_of_the_highest_filled_state_percent": {"O 2p": 73, "Ni 3d": 23, "Ca 3d": 1, "the rest": 2}, "shares_of_the_lowest_empty_state_percent": {"O 2p": 31, "Te 5s": 23, "the rest": 46}}, "structure": {"cell": {"a": 5.419, "b": 5.567, "c": 9.386, "beta": 124.83}, "sites": [["Ca", "4e", 0.2349, 0.0532, 0.7483], ["Ni", "2a", 0, 0, 0], ["Te", "2d", 0.5, 0, 0.5], ["O", "4e", 0.1667, 0.1936, 0.4546], ["O", "4e", 0.2595, 0.7154, 0.4491], ["O", "4e", 0.353, 0.0306, 0.2595]], "relaxed_in": "r²SCAN+U (U = 2.4 eV on Ni)", "starting_structure": "a calculated one from the Alexandria database"}, "ground_state": {"method": "r²SCAN+U", "program": "our DFT code", "energy_above_hull_meV_per_atom": 0, "magnetic_order": "antiferromagnetic"}, "run_times": {"this_property": ["Our DFT code, r²SCAN+U single point with density of states, 2 runs (40 atoms, 4×4×4 k-mesh, 392-point k-mesh for the density of states, spin-polarised): 6.7 to 6.8 min each on 16 vCPUs (AMD EPYC).", "Of these, the runs added for the analysis of the shells (methods run: r²SCAN+U) used 1.8 vCPU-hours.", "Of these, the runs added for the analysis of the band edges (methods run: r²SCAN+U) used 1.8 vCPU-hours.", "A calculation may also rest on runs that weren't added for it."]}}